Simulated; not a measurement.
{"formula": "Cr2Ir3Zn", "space_group": "P4/mmm", "property": "electric field gradients and quadrupole couplings", "method": {"name": "r²SCAN", "program": "dft", "known_error": "These runs use the DFT code's usual PAW data, as the ground state did."}, "notes": ["The gradients are for atoms at rest. Vzz is the tensor's principal value of largest size. A coupling is the size of eQVzz/h, for the isotope's tabulated quadrupole moment Q (Stone, IAEA, INDC(NDS)-0833, 2021). A site's number counts its element's sites in the structure's order.", "Spin–orbit coupling is left out, which can move the gradients at and beside Ir. In our tests it moved some heavy elements' by next to nothing, and Bi's in Bi₂Se₃ by over half.", "The gradients are those of the magnetic state, whose order, uneven filling of the orbitals or slight distortion can give a site a gradient or an asymmetry that the structure's symmetry forbids. Where it makes a site's atoms differ, the largest is given. An NQR line leaves out the hyperfine field of that order, which would split it.", "The remaining notes are on the crystal's structure and ground state.", "r²SCAN puts the magnetic metals Cr, Fe and Co too low in energy beside many of their compounds, so one that has been made can seem unstable, most of all where that element is among its competing phases.", "r²SCAN can give a metal moments that are too large, or that the real one lacks, and can choose the wrong order."], "caution": "Some of these results are doubtful; see the notes after them.", "structure": {"cell": {"a": 2.754, "c": 10.744}, "sites": [["Cr", "2g", 0, 0, 0.1701], ["Ir", "1c", 0.5, 0.5, 0], ["Ir", "2h", 0.5, 0.5, 0.3301], ["Zn", "1b", 0, 0, 0.5]], "relaxed_in": "r²SCAN", "starting_structure": "a calculated one from the Alexandria database"}, "values": {"sites": {"Cr": {"Vzz_1e21_V_per_m2": -1.62, "asymmetry": 0.0, "isotope": "53Cr", "quadrupole_coupling_size_MHz": 5.87, "highest_NQR_line_MHz": 2.94}, "Ir1": {"Vzz_1e21_V_per_m2": 17.3, "asymmetry": 0.0, "Vzz_axis": "along c", "isotope": "191Ir", "quadrupole_coupling_size_MHz": 342, "highest_NQR_line_MHz": 171}, "Ir2": {"Vzz_1e21_V_per_m2": 16.6, "asymmetry": 0.0, "Vzz_axis": "along c", "isotope": "191Ir", "quadrupole_coupling_size_MHz": 328, "highest_NQR_line_MHz": 164}, "Zn": {"Vzz_1e21_V_per_m2": -1.16, "asymmetry": 0.0, "isotope": "67Zn", "quadrupole_coupling_size_MHz": 3.41, "highest_NQR_line_MHz": 1.02}}}, "ground_state": {"method": "r²SCAN", "program": "dft", "energy_above_hull_meV_per_atom": 18, "magnetic_order": "antiferromagnetic"}, "notes_on_the_results": {"notes": ["By Löwdin's projections in the DFT code, Ir1's d orbitals hold 7.97 electrons, and dxy + dx²−y² − (dxz + dyz)/2 − dz² is −0.10, with z along the axis of Vzz; Ir2's d orbitals hold 8.14 electrons, and dxy + dx²−y² − (dxz + dyz)/2 − dz² is −0.10, with z along the axis of Vzz. These counts move charge from anions to cations, so they compare only between sites with like neighbours, and to about 0.03 electron. A positive imbalance makes Vzz more positive, but uneven p orbitals, which aren't counted, often outweigh it.", "The gradient at Ir1 and Ir2 is less sure than the known error says.", "At Cr and Zn, a coarser mesh of k-points may change the gradient by up to a quarter, or by 0.04 × 10²¹ V/m² where it is small."]}, "run_times": {"this_property": ["r²SCAN single point with electric field gradients (12 atoms, 1,152 k-points, spin-polarised): 2.7 min on 4 vCPUs (Intel Xeon).", "r²SCAN single point with electric field gradients on a coarser k-mesh as a check (12 atoms, 675 k-points, spin-polarised): 2.5 min on 4 vCPUs (Intel Xeon).", "r²SCAN single point (12 atoms, 784 k-points, spin-polarised): 28 s on 16 vCPUs (AMD EPYC).", "Together these used 28 vCPU-minutes."]}}